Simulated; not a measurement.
{"formula": "SrLa3Mn4O12", "space_group": "Im-3m", "property": "magnetic moments under pressure", "method": {"name": "r²SCAN+U (U = 1.7 eV on Mn), from cells of slightly less and more volume with the shape and atoms relaxed, at 0 K", "program": "dft", "known_error": "In our tests of r²SCAN on three strongly magnetic metals, the net moment's fall with pressure was within 12% of the measured one in two of them, but three times too small in YFe₂, and in 29 crystals whose d ln m/d ln V was 1 or more, another meta-GGA found no magnetic order in half, and typically differed by a factor of two in the rest."}, "notes": ["The remaining notes are on the crystal's structure and ground state.", "r²SCAN+U can choose the wrong magnetic order, or give one to a crystal that really has none."], "caution": "Some of these results are doubtful; see the notes after them.", "values": {"log_moment_slope_with_log_volume": 0.33, "hydrostatic_bulk_modulus_GPa": 187}, "structure": {"cell": {"a": 7.768}, "sites": [["Sr", "2a", 0, 0, 0], ["La", "6b", 0, 0.5, 0.5], ["Mn", "8c", 0.25, 0.25, 0.25], ["O", "24h", 0, 0.2537, 0.2537]], "relaxed_in": "r²SCAN+U (U = 1.7 eV on Mn)", "starting_structure": "a calculated one from the Alexandria database"}, "ground_state": {"method": "r²SCAN+U", "program": "dft", "energy_above_hull_meV_per_atom": 16, "magnetic_order": "ferromagnetic"}, "notes_on_the_results": {"notes": ["With 2% less and more volume (steps of 0.02 in ln V), and the shape and atoms relaxed, in the same magnetic order, the pressure changes by +3.91 and −3.57 GPa, which is a bulk modulus of 187 GPa.", "The integral of the spin density's size, which is 0.82 μB per atom, changes by −0.64% when squeezed and by +0.68% when stretched, so d ln m/d ln V is 0.33. The net moment doesn't change.", "Its elastic constants didn't settle whether the structure is mechanically stable, and these results are for it with its symmetry kept.", "The remaining notes are on the crystal's structure and ground state.", "The crystal lies 16 meV per atom above another structure of this formula, one from the Materials Project in space group R-3c.", "The Mn ions lie on a symmetry axis and, by a rough count from the net moment, may have their d level partly filled, and no run started from a Jahn–Teller distortion that alternates from ion to ion. So r²SCAN+U could have missed a gap that needs such a distortion, or an order of the orbitals or charges.", "The crystal comes out as a metal with its U, which suits insulators: a U favours moments, and an order of charges or orbitals that would open a gap can be missed."]}, "run_times": {"this_property": ["r²SCAN+U relaxation in a fixed cell, 3 runs (20 atoms, 8×8×8 k-mesh, spin-polarised): from 18 s (1 step) to 27 s (3 steps) on 16 vCPUs (AMD EPYC), summing to 69 s."]}}